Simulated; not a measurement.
{"material": "amorphous SiO₂/largely crystalline HfO₂ with an oxide layer of 75% B and 25% Ga", "family": "dipole layers between amorphous silica and largely crystalline hafnia", "design": {"dopant": "B", "codopant": "Ga", "share": 25}, "added_cations_1e14_per_cm2": {"B": 5.44, "Ga": 1.81}, "method": "Learned potentials made this structure. NEP89 quenched the two films, and PET-MAD relaxed them, and then, with every mass set to 25 u, melted the middle of the stack at 5000 K, held it at 3200 K for 4.5 ps, cooled it to 1400 K in 9 ps and then to 100 K, and relaxed it. r²SCAN at 500 eV (PAW, Γ point, dipole correction) then relaxed it for up to 12 steps, towards 0.12 eV/Å. Atoms tagged 0 stayed where the potentials put them, and those tagged 2 moved as one body. The undoped stacks' and crystalline oxides' values were calculated beforehand in the DFT code, with the same PAW files. A threshold shift is the vacuum step of a blank, which is the same stack with a layer of HfO₂, less this stack's.", "check_against_measurements": "This method missed its check: for six elements, differences between mean shifts were 0.32 V off, where 0.25 was allowed and predicting no change gives 0.44. That supports a large change's direction, and not its size. The other quantities are unchecked. No measured shift was compared for B. No measured shift was compared for Ga.", "limits": "There is no silicon channel, gate metal or fixed charge, and the layer was put at the interface by hand. The potentials have no explicit long-range electrostatics. PET-MAD's energies favour large dipoles more than r²SCAN's do, so it probably exaggerates differences between layers. The slab's free faces can set its gap. The melt's height is fixed by an assumed volume for each oxide, which the added thickness mostly repeats.", "note": "This is one small glass. Its step scatters from glass to glass by 0.6 to 1.2 V, depending on the layer, so only the mean of many is a prediction. A state's shares are as the DFT code divides it among the atoms, and another division would give other shares.", "zero_of_the_shifts": "The blank only adds HfO₂ to HfO₂, which should shift nothing, yet its vacuum step lies 0.26 ± 0.05 V from that of the stack with no layer, for an unknown cause. So the zero of these shifts is unsure by about that much, and those from the blank were mostly more negative than the measured ones.", "threshold_shift_of_all_cells_V": {"mean": 0.026, "standard_error": 0.08, "cells": 128, "mean_from_the_stack_with_no_layer": 0.29}, "r2SCAN": {"vacuum_step_hafnia_less_silica_eV": -1.354, "slab_gap_eV": 3.823, "highest_filled_state_shares": {"O": 0.95, "Si": 0.0, "Hf": 0.05, "B": 0.0, "Ga": 0.0}, "lowest_empty_state_shares": {"O": 0.45, "Si": 0.01, "Hf": 0.5, "B": 0.01, "Ga": 0.03}, "threshold_shift_V": -0.254, "largest_force_left_eV_per_angstrom": 0.096, "dopants": {"B": {"effective_coordination_number": 2.98, "oxygen_bond_angstrom": 1.369, "share_of_its_oxygens_on_Si": 0.41, "share_of_its_oxygens_on_Hf": 0.53}, "Ga": {"effective_coordination_number": 3.2, "oxygen_bond_angstrom": 1.794, "share_of_its_oxygens_on_Si": 0.57, "share_of_its_oxygens_on_Hf": 0.57}}, "Si_O_Si_bridges": 40, "oxygens_on_one_Si": 16, "O_O_bonds": 0}, "structure_from_the_learned_potentials": {"cell_angstrom": [10.5, 10.5, 29.0], "elements": "O O O Si O Si O Si O O O Si Si O Si O Si O O Si O O O Si Si O O O Si Si O Si O Si O Si O Si O Si O O Si O Si O O O O Si O O O O O O O O O O Si O Si O Si O O O O O Si O Hf Hf O Hf O O O O O O Hf O Hf Hf O Hf O Hf O O O O O Hf Hf Hf O O Hf O Hf O O O O Hf Hf O O O Hf O O O Hf O O Hf O O O Hf O O O O O O Hf O Hf O O O Hf O O Hf O O Hf O B O O B Ga O B B O B O B O O O O Ga O O O", "tags": "11101001101000111110100100000011100101010110010010110101001111001000111022211212212212111122111211121212112121212212112221222121211121221212122111111111111111111111", "positions_angstrom": [[2.739, 5.563, 10.135], [6.492, 4.54, 12.239], [4.483, 0.465, 10.047], [3.048, 6.274, 8.705], [5.58, 5.772, 10.146], [3.704, 4.766, 6.24], [3.866, 1.414, 7.75], [6.361, 8.882, 11.518], [1.866, 6.669, 13.072], [5.513, 8.206, 5.625], [8.201, 6.442, 14.553], [8.765, 9.824, 6.558], [5.03, 0.634, 8.567], [2.208, 0.648, 5.801], [10.334, 3.222, 13.103], [2.374, 0.208, 16.651], [5.63, 7.11, 9.25], [1.448, 8.93, 14.972], [8.605, 1.493, 10.039], [8.962, 6.721, 6.749], [3.759, 7.211, 14.821], [8.94, 5.704, 8.029], [10.147, 10.12, 5.713], [3.603, 10.159, 11.126], [7.987, 1.631, 8.544], [7.657, 6.452, 5.778], [0.04, 3.918, 9.186], [5.44, 9.821, 7.676], [5.764, 9.775, 6.068], [8.961, 4.293, 8.825], [6.482, 8.146, 10.089], [8.308, 7.242, 13.165], [0.816, 1.334, 9.515], [3.611, 1.467, 6.15], [2.461, 5.691, 5.637], [8.283, 8.082, 16.782], [8.666, 0.412, 7.748], [8.889, 0.102, 10.845], [1.766, 6.825, 7.884], [0.942, 10.226, 9.411], [6.324, 6.992, 7.822], [8.088, 4.373, 10.16], [5.151, 5.109, 11.564], [6.371, 1.542, 8.617], [6.106, 6.777, 6.217], [8.568, 6.206, 11.936], [8.414, 3.063, 7.895], [5.112, 5.533, 5.814], [2.224, 9.691, 10.332], [1.471, 6.856, 6.275], [6.938, 8.048, 12.783], [10.007, 9.696, 10.042], [4.819, 0.511, 5.473], [4.132, 3.913, 11.195], [8.879, 8.308, 7.154], [8.86, 3.699, 12.638], [3.632, 4.993, 7.86], [3.628, 3.132, 5.827], [3.095, 0.542, 12.4], [4.082, 10.14, 14.411], [3.269, 6.132, 13.732], [9.588, 8.246, 13.224], [1.202, 9.896, 6.22], [1.726, 8.403, 5.74], [8.017, 4.703, 11.733], [1.096, 9.805, 7.824], [4.09, 7.516, 8.903], [7.354, 10.024, 5.741], [0.617, 2.955, 11.697], [2.423, 3.208, 9.844], [0.882, 2.843, 10.085], [10.402, 6.494, 6.007], [4.132, 9.444, 23.093], [9.389, 9.439, 23.105], [5.279, 0.691, 23.527], [2.485, 9.433, 19.288], [1.906, 4.222, 19.818], [0.352, 2.439, 21.708], [4.751, 9.144, 11.73], [5.604, 5.943, 21.708], [5.275, 4.194, 23.522], [2.567, 1.423, 14.538], [4.128, 5.94, 23.092], [8.135, 2.439, 21.522], [5.66, 0.983, 18.333], [1.47, 0.691, 21.99], [7.113, 4.212, 19.922], [2.609, 6.013, 19.127], [10.139, 4.933, 16.626], [8.127, 5.979, 19.431], [0.355, 9.441, 21.71], [8.13, 5.943, 21.521], [4.247, 2.226, 18.673], [4.619, 9.772, 19.055], [3.1, 8.241, 17.721], [1.465, 7.69, 21.986], [3.405, 8.82, 15.737], [2.31, 2.516, 18.888], [1.861, 0.803, 19.774], [2.839, 0.696, 23.465], [1.677, 4.216, 15.839], [0.032, 7.685, 23.52], [5.334, 7.968, 18.482], [5.274, 7.691, 23.523], [7.788, 6.551, 17.258], [6.739, 7.491, 19.826], [8.093, 0.691, 23.483], [9.206, 9.388, 19.602], [4.129, 2.44, 23.095], [9.454, 0.878, 19.593], [2.878, 5.937, 21.503], [9.976, 1.877, 14.003], [1.466, 4.189, 21.988], [2.884, 9.452, 21.505], [9.488, 7.381, 19.632], [5.61, 9.444, 21.713], [8.258, 2.437, 19.457], [9.824, 8.119, 16.385], [2.835, 4.192, 23.461], [9.387, 2.437, 23.105], [0.35, 5.938, 21.704], [9.598, 0.738, 16.436], [8.089, 7.692, 23.478], [6.72, 4.192, 22.004], [0.032, 4.188, 23.522], [4.513, 6.279, 18.913], [2.882, 2.439, 21.504], [0.493, 4.18, 14.19], [2.836, 7.693, 23.455], [6.79, 0.893, 19.912], [0.364, 9.813, 16.55], [7.862, 3.578, 15.553], [9.384, 5.937, 23.104], [7.269, 2.119, 17.738], [8.089, 4.19, 23.478], [8.139, 9.449, 21.522], [7.99, 1.665, 15.769], [0.036, 0.688, 23.525], [1.786, 7.676, 19.921], [6.724, 0.692, 22.007], [6.26, 0.38, 16.271], [5.609, 2.441, 21.714], [6.719, 7.692, 22.005], [4.408, 6.094, 12.587], [9.098, 0.985, 13.379], [0.523, 9.478, 18.488], [3.066, 4.768, 14.558], [10.203, 4.103, 17.73], [8.47, 5.221, 15.811], [2.187, 5.441, 17.304], [3.092, 4.236, 10.382], [6.388, 9.538, 16.051], [9.326, 4.236, 18.771], [2.584, 1.38, 15.91], [7.492, 8.899, 15.59], [3.284, 0.515, 13.754], [7.4, 10.087, 11.215], [7.902, 0.785, 13.959], [9.603, 0.454, 12.24], [7.917, 9.088, 18.056], [0.732, 7.858, 13.682], [5.39, 8.715, 16.556], [0.638, 3.12, 17.676], [2.702, 2.546, 16.59]]}, "structure_after_r2SCAN": {"cell_angstrom": [10.5, 10.5, 29.0], "elements": "O O O Si O Si O Si O O O Si Si O Si O Si O O Si O O O Si Si O O O Si Si O Si O Si O Si O Si O Si O O Si O Si O O O O Si O O O O O O O O O O Si O Si O Si O O O O O Si O Hf Hf O Hf O O O O O O Hf O Hf Hf O Hf O Hf O O O O O Hf Hf Hf O O Hf O Hf O O O O Hf Hf O O O Hf O O O Hf O O Hf O O O Hf O O O O O O Hf O Hf O O O Hf O O Hf O O Hf O B O O B Ga O B B O B O B O O O O Ga O O O", "tags": "11101001101000111110100100000011100101010110010010110101001111001000111022211212212212111122111211121212112121212212112221222121211121221212122111111111111111111111", "positions_angstrom": [[2.746, 5.586, 10.145], [6.53, 4.612, 12.253], [4.48, 0.504, 10.046], [3.048, 6.274, 8.705], [5.622, 5.757, 10.103], [3.704, 4.766, 6.24], [3.866, 1.414, 7.75], [6.346, 8.971, 11.496], [1.957, 6.873, 13.087], [5.513, 8.206, 5.625], [8.312, 6.711, 14.501], [8.765, 9.824, 6.558], [5.03, 0.634, 8.567], [2.208, 0.648, 5.801], [10.425, 3.37, 13.074], [2.548, 0.45, 16.596], [5.629, 7.119, 9.244], [1.585, 9.185, 14.879], [8.629, 1.547, 10.028], [8.962, 6.721, 6.749], [3.931, 7.436, 14.734], [8.94, 5.704, 8.029], [10.147, 10.12, 5.713], [3.587, 10.221, 11.123], [7.987, 1.631, 8.544], [7.657, 6.452, 5.778], [0.04, 3.918, 9.186], [5.44, 9.821, 7.676], [5.764, 9.775, 6.068], [8.961, 4.293, 8.825], [6.434, 8.182, 10.097], [8.379, 7.42, 13.073], [0.852, 1.363, 9.496], [3.611, 1.467, 6.15], [2.461, 5.691, 5.637], [8.421, 8.451, 16.688], [8.666, 0.412, 7.748], [8.896, 0.162, 10.838], [1.766, 6.825, 7.884], [0.945, 10.253, 9.405], [6.324, 6.992, 7.822], [8.105, 4.406, 10.167], [5.193, 5.163, 11.548], [6.371, 1.542, 8.617], [6.106, 6.777, 6.217], [8.538, 6.35, 11.86], [8.414, 3.063, 7.895], [5.112, 5.533, 5.814], [2.222, 9.719, 10.337], [1.471, 6.856, 6.275], [6.981, 8.202, 12.769], [10.014, 9.743, 10.053], [4.819, 0.511, 5.473], [4.141, 3.974, 11.251], [8.879, 8.308, 7.154], [8.969, 3.904, 12.632], [3.632, 4.993, 7.86], [3.628, 3.132, 5.827], [3.071, 0.641, 12.366], [4.207, 10.389, 14.352], [3.396, 6.348, 13.673], [9.69, 8.387, 13.061], [1.202, 9.896, 6.22], [1.726, 8.403, 5.74], [8.044, 4.819, 11.717], [1.096, 9.805, 7.824], [4.09, 7.516, 8.903], [7.354, 10.024, 5.741], [0.677, 3.017, 11.676], [2.467, 3.235, 9.842], [0.922, 2.871, 10.066], [10.402, 6.494, 6.007], [4.302, 9.872, 22.997], [9.559, 9.867, 23.009], [5.449, 1.119, 23.431], [2.652, 9.838, 19.166], [2.075, 4.663, 19.727], [0.522, 2.867, 21.612], [4.74, 9.225, 11.746], [5.774, 6.37, 21.612], [5.445, 4.621, 23.426], [2.666, 1.65, 14.481], [4.298, 6.368, 22.996], [8.305, 2.867, 21.426], [5.806, 1.369, 18.244], [1.64, 1.119, 21.894], [7.287, 4.632, 19.828], [2.786, 6.445, 18.986], [10.331, 5.315, 16.552], [8.299, 6.396, 19.352], [0.525, 9.868, 21.614], [8.3, 6.37, 21.425], [4.407, 2.618, 18.582], [4.774, 10.14, 18.919], [3.249, 8.518, 17.65], [1.635, 8.117, 21.89], [3.544, 9.04, 15.65], [2.482, 2.93, 18.847], [2.026, 1.204, 19.682], [3.009, 1.123, 23.37], [1.825, 4.489, 15.772], [0.202, 8.113, 23.424], [5.508, 8.32, 18.381], [5.444, 8.119, 23.427], [7.933, 6.926, 17.192], [6.901, 7.912, 19.744], [8.263, 1.119, 23.387], [9.367, 9.804, 19.51], [4.299, 2.868, 22.999], [9.616, 1.299, 19.528], [3.048, 6.365, 21.407], [10.012, 2.033, 13.959], [1.636, 4.617, 21.892], [3.054, 9.879, 21.409], [9.656, 7.806, 19.571], [5.78, 9.872, 21.617], [8.406, 2.841, 19.358], [9.962, 8.454, 16.281], [3.005, 4.62, 23.365], [9.557, 2.864, 23.009], [0.52, 6.366, 21.609], [9.707, 1.018, 16.374], [8.259, 8.119, 23.382], [6.89, 4.619, 21.908], [0.202, 4.616, 23.426], [4.704, 6.636, 18.831], [3.052, 2.866, 21.408], [0.639, 4.307, 14.143], [3.006, 8.121, 23.359], [6.933, 1.31, 19.822], [0.514, 10.138, 16.45], [8.095, 3.898, 15.512], [9.554, 6.365, 23.008], [7.419, 2.479, 17.638], [8.259, 4.618, 23.382], [8.309, 9.876, 21.426], [8.129, 1.986, 15.684], [0.206, 1.116, 23.429], [1.976, 8.097, 19.828], [6.894, 1.12, 21.911], [6.38, 0.708, 16.211], [5.779, 2.869, 21.618], [6.889, 8.12, 21.909], [4.483, 6.26, 12.483], [9.089, 1.179, 13.325], [0.671, 9.86, 18.387], [3.228, 4.978, 14.494], [10.376, 4.495, 17.667], [8.636, 5.555, 15.789], [2.388, 5.749, 17.195], [3.113, 4.267, 10.405], [6.508, 9.874, 15.951], [9.485, 4.656, 18.69], [2.712, 1.631, 15.854], [7.625, 9.248, 15.495], [3.35, 0.711, 13.702], [7.391, 10.16, 11.147], [7.873, 1.089, 13.883], [9.588, 0.555, 12.234], [8.071, 9.459, 17.961], [0.82, 8.095, 13.633], [5.529, 9.02, 16.442], [0.783, 3.488, 17.642], [2.801, 2.801, 16.53]]}, "run_times": ["melt and quench of 2 cells with the learned potential PET-MAD, 64 runs (164 atoms): 2,203 to 5,410 s each on 4 vCPUs (AMD EPYC, Intel Xeon).", "r²SCAN relaxation, 128 runs (164 atoms): 99 to 746 s each on 16 vCPUs (AMD EPYC, Intel Xeon).", "HSE06 single point, 4 runs (164 atoms): 382 to 985 s each on 16 vCPUs (AMD EPYC, Intel Xeon)."]}